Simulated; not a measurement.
{"formula": "SrFeF6", "space_group": "R-3m", "property": "optical response and colour of a metal", "method": {"name": "r²SCAN+U (U = 2.5 eV on Fe)", "program": "dft", "known_error": "In our tests on 21 metals, its reflectance near 633 nm missed the measured one by 4 percentage points in the median, but by 19 to 28 in copper, TiN and AuAl₂, and in an earlier test by 38 in VN."}, "notes": ["The spectrum is that of independent particles, without local fields or spin–orbit coupling. The free electrons' damping isn't calculated, but taken as 0.1 eV. The transitions between bands are smeared by 0.1 eV, and their lifetimes, which would smooth peaks and dips, are left out.", "A reflectance is a flat surface's at normal incidence, and the colour is that of its mirror reflection in daylight. They and ε are means over polarisations. The film is free-standing and has that mean ε, and the sunlight is AM1.5G. The sphere is far smaller than the wavelength, and a value for a range is a mean over photon energy. The dip is the lowest clear local minimum from 390 to 750 nm, and its place is only rough.", "These are the figures of the magnetic order that is given, and can change much with that order. The plasma energy and colour can be far off if the moments are false.", "The lowest plasmon is taken as the first energy at which ε₁ rises through zero with an ε₂ under 2, or under 5 if that zero is sharp. The strongest peak of energy loss can lie far higher.", "The remaining notes are on the crystal's structure and ground state.", "r²SCAN+U can choose the wrong magnetic order, or give one to a crystal that really has none."], "caution": "The crystal's structure or ground state is in some doubt; see the notes after the results.", "values": {"unscreened_plasma_energy_of_free_electrons_eV": 1.7, "least_unscreened_plasma_energy_over_polarisations_eV": 1.42, "polarisation_of_plasmon_and_onset": "along c", "lowest_plasmon_eV": 1.34, "interband_onset_eV": null, "width_of_clear_window_above_plasmon_eV": 0.47, "reflectance_percent": {"450 nm": 4, "550 nm": 9, "633 nm": 8, "650 nm": 8}, "permittivity_at_633_nm": {"ε1": 2.8, "ε2": 1.0}, "dip_in_reflectance": {"wavelength_nm": 450, "reflectance_percent": 4}, "interband_ε2": {"0.5 eV": 3.3, "0.75 eV": 0.01, "1 eV": 0.0, "1.25 eV": 0.0, "1.5 eV": 0.11, "2 eV": 1.1, "3 eV": 0.57, "5 eV": 1.7}, "colour_CIELAB": {"L*": 34, "a*": -2, "b*": 13, "C*": 13}, "sunlight_absorbed_by_an_opaque_piece_percent": 80, "daylight_through_a_10_nm_film_percent": 86, "width_of_hyperbolic_range_eV": 0.31, "absorption_of_a_small_sphere_in_water_um2_per_um3": {"400 to 700 nm": 7.3, "700 to 1350 nm": 8.4}, "mean_interband_ε2_from_800_to_2500_nm": 0.21}, "structure": {"cell": {"a": 7.169, "c": 6.764}, "sites": [["Sr", "3a", 0, 0, 0], ["Fe", "3b", 0, 0, 0.5], ["F", "18h", 0.1176, 0.8824, 0.6674]], "relaxed_in": "r²SCAN+U (U = 2.5 eV on Fe)", "starting_structure": "a calculated one, made by putting other elements into a structure from the Materials Project or the Crystallography Open Database and relaxing it with the learned potential PET-OMat"}, "ground_state": {"method": "r²SCAN+U", "program": "dft", "energy_above_hull_meV_per_atom": 11, "magnetic_order": "ferromagnetic", "kind_of_order_is_decided_in_this_method": false}, "notes_on_the_results": {"notes": ["The free electrons' plasma energy is 1.70 eV (1.4 across c and 2.2 along c). The plasmon is given for light polarised along c, where the crystal conducts best. With the transitions between bands, the lowest plasmon lies at 1.34 eV, where that polarisation's ε₁ rises through zero and ε₂, with the free electrons' part, is 0.19. By axis, the lowest plasmons are: 0.96 eV across c and 1.34 eV along c.", "Up to 8 eV, the mean ε₂ of the transitions between bands has local peaks of 1.5 at 2.2 eV, 2.9 at 4.3 eV, 1.5 at 5.9 eV and 1.7 at 7.4 eV. For light polarised along c, the ε₂ of the transitions between bands is already over 1 at 0.3 eV, the lowest energy that is looked at, so no onset is given. But it falls under 1 higher up. Counting only energies below 5 eV, it stays there longest from 0.59 eV, and that stretch ends at 1.81 eV. It stays under 1 from the plasmon up to 1.81 eV, which is a clear window of 0.47 eV.", "Between 0.5 and 5 eV, a small sphere of it in water absorbs with its most prominent peak at 0.69 eV, where its cross-section for each volume is 78 μm² per μm³ and ε is −3.6 + 0.63i for the polarisation that absorbs most. The sphere's plasmon needs ε₁ near −3.5 and a small ε₂.", "From 1.00 eV to 1.31 eV the crystal is hyperbolic: ε₁ is negative for one polarisation and positive for another, and in both larger in size than ε₂. The loss matters least at 1.11 eV, where ε is 0.88 + 0.15i across c and −1.9 + 0.34i along c. Its lower end is set by the positive ε₁, and just beyond it ε is 0.19 + 0.20i across c. Its upper end is set by the negative ε₁, and just beyond it ε is −0.16 + 0.20i along c.", "The remaining notes are on the crystal's structure and ground state.", "The crystal lies 11 meV per atom above another structure of this formula, one built by analogy in space group P-1.", "The magnetic order is undecided, since the lowest states are too close to rank with confidence.", "The Fe ions lie on a symmetry axis and, by a rough count from the net moment, may have their d level partly filled. Uniform strains that split it led to no clearly lower state, but no run started from a Jahn–Teller distortion that alternates from ion to ion. So r²SCAN+U could have missed a gap that needs such a distortion, or an order of the orbitals or charges.", "The crystal comes out as a metal with its U, which suits insulators: a U favours moments, and an order of charges or orbitals that would open a gap can be missed."]}, "run_times": {"this_property": ["r²SCAN+U single point with independent-particle optics (8 atoms, 1,024 k-points, 43 empty bands, spin-polarised): 4.0 min on 16 vCPUs (AMD EPYC)."]}}